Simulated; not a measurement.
{"formula": "Ba5Sr2MgZn2", "space_group": "P4/mbm", "property": "magnetic ground state among collinear orders", "method": {"name": "r²SCAN", "program": "dft", "known_error": "On metals with no moment on V to Ni or in an f shell in our tests, it told rightly whether a magnet has a net moment or is an antiferromagnet in 4 of 7, gave moments to 7 of 18 that have no magnetic order, and made weak magnets' moments several times too large. Its competing phases and elements may have used any of our builds. Put on one zero, their energies agreed within 0.13 meV per atom in nine of ten, but about one magnetic run in fifty ended in another state."}, "notes": ["The moments are spins alone, and a site's is that within a sphere whose radius is about 0.4 of its atom's shortest bond.", "A label such as Ba2 counts that element's sites, in the structure's order."], "caution": "Some of these results are doubtful; see the notes after them.", "values": {"magnetic_order": "antiferromagnetic", "kind_of_order_is_decided_in_this_method": true, "net_moment_μB_per_formula_unit": 0.0, "site_moments_μB": {"Ba2": [0.03, -0.03], "Zn": [0.17, -0.17]}, "list_of_orders": [{"order": "the ground state's order (spins opposed in all of the Zn–Zn pairs at 5.49 Å)", "energy_meV_per_magnetic_atom": -91}, {"order": "another order", "energy_meV_per_magnetic_atom": -13.1}, {"order": "parallel spins (0.2 μB on Mg and 0.1 μB on Zn)", "energy_meV_per_magnetic_atom": 0}, {"order": "spins opposed in all of the Mg–Mg pairs at 4.46 Å, none of the Zn–Zn pairs at 5.49 Å and none of the Mg–Zn pairs at 5.69 Å", "energy_meV_per_magnetic_atom": 16.6}]}, "structure": {"cell": {"a": 14.569, "c": 4.462}, "sites": [["Ba", "2c", 0, 0.5, 0.5], ["Ba", "8j", 0.0552, 0.2053, 0.5], ["Sr", "4g", 0.1885, 0.6885, 0], ["Mg", "2a", 0, 0, 0], ["Zn", "4g", 0.3668, 0.8668, 0]], "relaxed_in": "r²SCAN", "starting_structure": "a calculated one from the Alexandria database"}, "ground_state": {"method": "r²SCAN", "program": "dft", "energy_above_hull_meV_per_atom": 32}, "notes_on_the_results": {"notes": ["By their coarse meshes of k-points, the list's energies can be several meV off.", "Spins are parallel out to 4.46 Å, and opposed in all of the Zn–Zn pairs at 5.49 Å and in all at 7.07 Å. The spins form alternating (100) layers, 3.4 to 3.9 Å apart. Only some starts reach its moments, and DFT often gives such a metal moments that the real one lacks, so this one's may not be real.", "This is the lowest state found from 16 collinear starts. The list's distances and energies, per Zn, are from rougher runs with fewer k-points, on one structure close to the final one. With the two compared states relaxed and with the full k-points, this state lies 81 meV per Zn below parallel spins.", "In its magnetic order, a distortion strains the crystal by up to 1.0% and shifts atoms by up to 0.05 Å, which is averaged out in the structure that is given."]}}